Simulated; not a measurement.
{"formula": "Mg2NiIn3", "space_group": "Cmcm", "property": "Bader charges", "method": {"name": "r²SCAN, with Bader's analysis of the density", "program": "our DFT code", "known_error": "In our tests on over 100 crystals, our DFT code's and VASP's mean charges of an element differed by 0.01 e in the median, and by about 0.3 e at most, in perchlorates, where our DFT code's match a calculation with all the electrons."}, "notes": ["Sites are numbered by element in the order of the structure's list, and are given only where an element's atoms differ by 0.05 e or more.", "A Bader charge is not an oxidation state: in a salt it's usually smaller, and in an alloy it also counts how the atoms share the space.", "Our own script averages the atoms' charges, and gives any maximum of the density on a bond between two like atoms of a non-metal or metalloid to those atoms.", "Electrons between the atoms, as in an electride, count as an atom's unless the density has a maximum there."], "structure": {"cell": {"a": 12.17, "b": 7.245, "c": 5.852}, "sites": [["Mg", "8e", 0.1702, 0, 0], ["Ni", "4c", 0, 0.0972, 0.25], ["In", "4c", 0, 0.7482, 0.25], ["In", "8g", 0.1261, 0.3862, 0.25]], "relaxed_in": "r²SCAN", "starting_structure": "a calculated one from the Alexandria database"}, "values": {"mean_charges_e": {"Mg": 1.48, "Ni": -1.54, "In": -0.47}, "charges_of_unlike_sites_e": {"In1": -0.16, "In2": -0.63}, "mean_basin_volumes_Å3": {"Mg": 7.5, "Ni": 23.1, "In": 30.3}}, "ground_state": {"method": "r²SCAN", "program": "our DFT code", "energy_above_hull_meV_per_atom": 50, "magnetic_order": "none"}, "run_times": {"this_property": ["Our DFT code, r²SCAN single point with Bader charges (12 atoms, 360 k-points): 18 s on 16 vCPUs (AMD EPYC)."]}}